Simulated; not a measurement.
{"material": "amorphous SiO₂/largely crystalline HfO₂ with an oxide layer of 50% In and 50% Sr", "family": "dipole layers between amorphous silica and largely crystalline hafnia", "design": {"dopant": "Sr", "codopant": "In", "share": 50}, "added_cations_1e14_per_cm2": {"In": 3.63, "Sr": 3.63}, "method": "Learned potentials made this structure. NEP89 quenched the two films, and PET-MAD relaxed them, and then, with every mass set to 25 u, melted the middle of the stack at 5000 K, held it at 3200 K for 4.5 ps, cooled it to 1400 K in 9 ps and then to 100 K, and relaxed it. r²SCAN at 500 eV (PAW, Γ point, dipole correction) then relaxed it for up to 12 steps, towards 0.12 eV/Å. Atoms tagged 0 stayed where the potentials put them, and those tagged 2 moved as one body. The undoped stacks' and crystalline oxides' values were calculated beforehand in the DFT code, with the same PAW files. A threshold shift is the vacuum step of a blank, which is the same stack with a layer of HfO₂, less this stack's.", "check_against_measurements": "This method missed its check: for six elements, differences between mean shifts were 0.32 V off, where 0.25 was allowed and predicting no change gives 0.44. That supports a large change's direction, and not its size. The other quantities are unchecked. No measured shift was compared for In. Measured with Sr alone, in other stacks: the most negative of five caps of unknown dose (Kirsch et al., Applied Physics Letters, 2008), whose shifts were 0.25 to 0.6 V in size (Sivasubramani et al., VLSI Symposium 2007).", "limits": "There is no silicon channel, gate metal or fixed charge, and the layer was put at the interface by hand. The potentials have no explicit long-range electrostatics. PET-MAD's energies favour large dipoles more than r²SCAN's do, so it probably exaggerates differences between layers. The slab's free faces can set its gap. The melt's height is fixed by an assumed volume for each oxide, which the added thickness mostly repeats.", "note": "This is one small glass. Its step scatters from glass to glass by 0.6 to 1.2 V, depending on the layer, so only the mean of many is a prediction. A state's shares are as the DFT code divides it among the atoms, and another division would give other shares.", "zero_of_the_shifts": "The blank only adds HfO₂ to HfO₂, which should shift nothing, yet its vacuum step lies 0.26 ± 0.05 V from that of the stack with no layer, for an unknown cause. So the zero of these shifts is unsure by about that much, and those from the blank were mostly more negative than the measured ones.", "threshold_shift_of_all_cells_V": {"mean": -0.814, "standard_error": 0.07, "cells": 127, "mean_from_the_stack_with_no_layer": -0.549}, "r2SCAN": {"vacuum_step_hafnia_less_silica_eV": -1.661, "slab_gap_eV": 2.868, "highest_filled_state_shares": {"O": 0.96, "Si": 0.04, "Hf": 0.0, "Sr": 0.0, "In": 0.01}, "lowest_empty_state_shares": {"O": 0.58, "Si": 0.04, "Hf": 0.08, "Sr": 0.03, "In": 0.28}, "threshold_shift_V": 0.777, "largest_force_left_eV_per_angstrom": 2.387, "dopants": {"In": {"effective_coordination_number": 4.83, "oxygen_bond_angstrom": 2.144, "share_of_its_oxygens_on_Si": 0.47, "share_of_its_oxygens_on_Hf": 0.47}, "Sr": {"effective_coordination_number": 5.32, "oxygen_bond_angstrom": 2.549, "share_of_its_oxygens_on_Si": 0.45, "share_of_its_oxygens_on_Hf": 0.55}}, "Si_O_Si_bridges": 43, "oxygens_on_one_Si": 10, "O_O_bonds": 0}, "structure_from_the_learned_potentials": {"cell_angstrom": [10.5, 10.5, 29.0], "elements": "O Si O O O O Si O O O Si O O Si O O Si Si Si O O Si O O O Si Si O Si O O O Si O O Si Si O O Si O Si O Si O O O O Si Si O O Si O O Si O O Si O O O O O O O Si O O O Si O O O Hf O O O O O Hf O O Hf O O Hf O O O Hf O O O Hf O O O Hf O Hf O O O O O O O O O O O Hf O O Hf Hf Hf O O Hf O O Hf Hf Hf Hf Hf Hf Hf O O O Hf Hf Hf O O O O O O Hf O O Sr In O In Sr O O In Sr O O O O In O O Sr", "tags": "010010001011001101110100101100110100100110001000000100100001011101101111112212221112112212212112212111222112122222112122222121222111111121111212111111111111111111", "positions_angstrom": [[7.891, 5.193, 6.428], [9.437, 1.904, 10.362], [6.822, 0.282, 8.157], [1.609, 0.13, 8.108], [1.882, 1.379, 10.358], [0.536, 1.276, 5.986], [8.693, 3.921, 7.092], [8.406, 7.182, 8.129], [3.389, 9.088, 11.827], [0.491, 7.145, 8.021], [10.233, 4.63, 9.622], [7.876, 1.851, 9.971], [2.058, 3.404, 5.478], [9.74, 7.282, 9.067], [9.744, 6.106, 10.225], [6.941, 8.802, 10.076], [4.563, 2.6, 8.366], [2.088, 8.624, 12.676], [2.403, 3.559, 13.724], [10.02, 3.408, 10.746], [5.439, 8.671, 7.861], [9.874, 9.545, 11.255], [3.94, 5.146, 5.339], [1.858, 6.798, 5.748], [3.81, 5.578, 10.323], [4.308, 0.776, 6.037], [6.826, 6.886, 13.873], [2.219, 7.033, 12.941], [6.03, 9.64, 9.011], [7.02, 7.79, 5.955], [5.889, 9.678, 12.31], [2.39, 3.15, 12.123], [7.302, 1.797, 8.423], [9.743, 8.743, 9.839], [4.41, 7.724, 5.593], [0.564, 7.515, 6.425], [7.09, 8.751, 11.686], [9.622, 7.086, 5.797], [4.414, 2.258, 5.289], [3.101, 2.148, 11.096], [0.624, 8.897, 12.021], [1.221, 1.483, 8.91], [6.127, 2.892, 8.464], [3.434, 6.524, 6.075], [3.704, 4.482, 13.825], [3.928, 3.719, 7.412], [5.436, 10.142, 5.68], [4.317, 1.161, 7.629], [8.194, 6.815, 6.548], [3.628, 3.622, 5.823], [8.135, 2.38, 7.139], [5.237, 6.58, 13.909], [0.884, 2.815, 6.407], [3.536, 6.479, 7.685], [10.118, 1.488, 8.971], [1.424, 10.497, 6.486], [8.848, 4.271, 8.652], [2.868, 0.084, 5.75], [5.616, 8.594, 6.244], [1.304, 4.945, 9.264], [0.703, 9.109, 6.167], [7.064, 7.238, 12.278], [4.024, 1.133, 11.994], [4.868, 10.275, 9.949], [10.112, 3.799, 6.318], [3.976, 2.718, 9.873], [2.707, 6.17, 9.23], [1.507, 2.741, 7.923], [0.945, 4.224, 14.107], [8.549, 9.244, 12.155], [4.532, 10.164, 11.525], [2.111, 7.466, 9.904], [9.943, 3.369, 19.482], [0.126, 7.832, 15.043], [9.999, 0.622, 22.182], [8.252, 10.006, 21.895], [6.698, 3.397, 19.201], [6.5, 9.684, 23.707], [8.25, 7.282, 21.703], [8.247, 2.032, 21.695], [10.216, 4.853, 18.128], [6.493, 0.932, 20.036], [7.008, 2.361, 15.419], [4.748, 8.536, 23.284], [10.016, 6.006, 19.994], [2.494, 2.364, 14.841], [1.248, 8.538, 23.288], [1.248, 4.759, 21.897], [1.413, 3.522, 17.737], [4.748, 10.007, 21.892], [8.248, 3.283, 23.281], [6.485, 6.472, 19.962], [8.249, 4.757, 21.895], [4.317, 6.334, 17.76], [8.342, 7.23, 19.588], [3.0, 1.991, 23.651], [3.003, 7.242, 23.66], [8.698, 6.343, 17.701], [6.499, 5.871, 22.186], [3.029, 3.405, 19.772], [9.893, 10.008, 18.541], [9.468, 3.866, 16.595], [4.746, 4.758, 21.896], [6.495, 7.243, 23.655], [6.498, 1.991, 23.649], [2.918, 8.551, 19.748], [9.36, 9.529, 16.602], [4.745, 7.283, 21.7], [2.871, 0.874, 20.05], [4.746, 2.032, 21.695], [9.995, 1.99, 23.654], [1.248, 10.008, 21.894], [2.998, 0.622, 22.18], [1.245, 7.285, 21.705], [1.121, 0.795, 18.117], [8.229, 2.248, 19.649], [8.25, 8.535, 23.286], [0.963, 9.586, 15.704], [2.997, 9.684, 23.708], [1.245, 2.035, 21.698], [4.747, 3.283, 23.281], [10.0, 9.682, 23.711], [9.996, 7.24, 23.663], [1.24, 7.436, 19.523], [9.998, 5.873, 22.189], [1.285, 2.213, 19.547], [1.247, 3.285, 23.283], [6.5, 0.62, 22.18], [2.997, 5.873, 22.188], [6.409, 10.29, 18.242], [6.377, 10.328, 16.311], [3.0, 6.023, 20.014], [1.092, 8.842, 17.906], [4.623, 7.275, 19.501], [3.051, 4.782, 18.253], [4.858, 2.455, 19.441], [6.498, 4.431, 23.709], [4.516, 3.55, 17.652], [7.012, 8.116, 14.951], [1.326, 6.069, 17.988], [8.314, 1.007, 18.054], [9.998, 4.43, 23.711], [2.92, 10.089, 18.415], [2.996, 4.431, 23.711], [4.961, 8.895, 18.347], [4.659, 8.22, 15.803], [8.258, 0.84, 15.806], [4.614, 0.946, 18.144], [8.786, 7.581, 15.926], [10.383, 6.192, 13.129], [7.991, 5.882, 14.444], [10.033, 8.521, 19.88], [0.594, 2.823, 15.732], [7.013, 4.381, 16.49], [2.933, 9.917, 16.418], [10.388, 0.905, 15.342], [9.875, 0.683, 11.337], [2.09, 9.456, 14.057], [3.884, 5.918, 12.35], [7.835, 8.958, 18.775], [9.988, 0.882, 20.099], [4.657, 1.668, 15.708]]}, "structure_after_r2SCAN": {"cell_angstrom": [10.5, 10.5, 29.0], "elements": "O Si O O O O Si O O O Si O O Si O O Si Si Si O O Si O O O Si Si O Si O O O Si O O Si Si O O Si O Si O Si O O O O Si Si O O Si O O Si O O Si O O O O O O O Si O O O Si O O O Hf O O O O O Hf O O Hf O O Hf O O O Hf O O O Hf O O O Hf O Hf O O O O O O O O O O O Hf O O Hf Hf Hf O O Hf O O Hf Hf Hf Hf Hf Hf Hf O O O Hf Hf Hf O O O O O O Hf O O Sr In O In Sr O O In Sr O O O O In O O Sr", "tags": "010010001011001101110100101100110100100110001000000100100001011101101111112212221112112212212112212111222112122222112122222121222111111121111212111111111111111111", "positions_angstrom": [[7.891, 5.193, 6.428], [9.428, 1.873, 10.368], [6.822, 0.282, 8.157], [1.609, 0.13, 8.108], [1.812, 1.379, 10.388], [0.536, 1.276, 5.986], [8.693, 3.921, 7.092], [8.406, 7.182, 8.129], [3.671, 8.619, 11.729], [0.491, 7.145, 8.021], [10.222, 4.626, 9.596], [7.873, 1.874, 9.965], [2.058, 3.404, 5.478], [9.74, 7.282, 9.067], [9.736, 6.101, 10.214], [7.027, 8.903, 10.035], [4.563, 2.6, 8.366], [2.166, 7.963, 11.982], [2.102, 3.233, 13.672], [10.022, 3.398, 10.729], [5.439, 8.671, 7.861], [9.895, 9.467, 11.22], [3.94, 5.146, 5.339], [1.858, 6.798, 5.748], [3.815, 5.41, 10.122], [4.308, 0.776, 6.037], [6.707, 6.384, 13.386], [2.08, 6.369, 12.392], [6.03, 9.64, 9.011], [7.02, 7.79, 5.955], [5.985, 9.737, 12.278], [2.662, 3.252, 11.998], [7.302, 1.797, 8.423], [9.692, 8.752, 9.77], [4.41, 7.724, 5.593], [0.564, 7.515, 6.425], [7.113, 8.735, 11.626], [9.622, 7.086, 5.797], [4.414, 2.258, 5.289], [3.128, 1.987, 11.065], [0.759, 8.872, 11.767], [1.221, 1.483, 8.91], [6.127, 2.892, 8.464], [3.434, 6.524, 6.075], [3.238, 4.239, 14.318], [3.928, 3.719, 7.412], [5.436, 10.142, 5.68], [4.317, 1.161, 7.629], [8.194, 6.815, 6.548], [3.628, 3.622, 5.823], [8.135, 2.38, 7.139], [5.339, 5.473, 13.449], [0.884, 2.815, 6.407], [3.536, 6.479, 7.685], [10.117, 1.489, 8.97], [1.424, 10.497, 6.486], [8.848, 4.271, 8.652], [2.868, 0.084, 5.75], [5.616, 8.594, 6.244], [1.284, 4.978, 9.243], [0.703, 9.109, 6.167], [6.801, 7.188, 11.942], [3.842, 0.844, 12.026], [4.848, 10.231, 9.941], [10.112, 3.799, 6.318], [4.049, 2.551, 9.896], [2.72, 6.172, 9.235], [1.507, 2.741, 7.923], [0.591, 3.752, 13.852], [8.622, 9.019, 12.169], [4.536, 9.947, 11.497], [2.19, 7.486, 10.001], [9.6, 3.063, 18.847], [-0.108, 7.407, 14.51], [9.612, 0.326, 21.416], [7.864, 9.71, 21.129], [6.378, 3.094, 18.462], [6.112, 9.388, 22.941], [7.863, 6.986, 20.937], [7.86, 1.736, 20.93], [9.813, 4.501, 17.43], [6.146, 0.626, 19.274], [6.656, 1.938, 14.476], [4.361, 8.24, 22.518], [9.638, 5.699, 19.26], [2.027, 1.665, 14.278], [0.861, 8.242, 22.522], [0.861, 4.463, 21.132], [1.041, 3.226, 17.05], [4.361, 9.711, 21.126], [7.861, 2.987, 22.516], [6.09, 6.156, 19.222], [7.862, 4.461, 21.129], [3.895, 6.089, 16.994], [7.944, 6.905, 18.83], [2.613, 1.695, 22.885], [2.616, 6.946, 22.894], [8.294, 5.935, 17.003], [6.112, 5.575, 21.42], [2.68, 3.1, 19.006], [9.546, 9.715, 17.747], [9.013, 3.285, 16.078], [4.359, 4.463, 21.13], [6.108, 6.947, 22.889], [6.111, 1.695, 22.883], [2.541, 8.228, 19.024], [8.974, 9.184, 15.87], [4.358, 6.987, 20.934], [2.448, 0.551, 19.285], [4.359, 1.736, 20.929], [9.608, 1.694, 22.888], [0.861, 9.712, 21.129], [2.611, 0.326, 21.414], [0.858, 6.989, 20.939], [0.676, 0.583, 17.282], [7.884, 1.925, 18.87], [7.863, 8.239, 22.52], [0.784, 9.156, 14.926], [2.61, 9.388, 22.942], [0.858, 1.739, 20.932], [4.36, 2.987, 22.515], [9.613, 9.386, 22.945], [9.609, 6.944, 22.898], [0.868, 7.121, 18.748], [9.611, 5.577, 21.423], [0.926, 1.927, 18.802], [0.86, 2.99, 22.518], [6.113, 0.324, 21.414], [2.61, 5.578, 21.422], [6.051, 9.976, 17.466], [6.006, 9.948, 15.536], [2.631, 5.703, 19.242], [0.8, 8.58, 17.144], [4.238, 6.969, 18.743], [2.694, 4.479, 17.453], [4.533, 2.193, 18.685], [6.111, 4.136, 22.943], [4.223, 3.292, 16.95], [6.552, 7.476, 14.622], [0.91, 5.754, 17.236], [7.941, 0.683, 17.263], [9.611, 4.135, 22.945], [2.624, 9.773, 17.702], [2.609, 4.136, 22.945], [4.563, 8.63, 17.642], [4.116, 7.74, 15.014], [7.886, 0.414, 14.959], [4.286, 0.676, 17.407], [8.532, 7.218, 15.328], [10.237, 5.701, 12.777], [8.08, 5.566, 13.789], [9.658, 8.197, 19.049], [0.16, 2.164, 15.298], [6.607, 3.955, 15.588], [2.656, 9.719, 15.745], [10.039, 0.375, 14.429], [9.776, 0.602, 11.314], [2.236, 8.472, 13.656], [3.726, 5.089, 12.202], [7.42, 8.618, 18.034], [9.607, 0.548, 19.333], [4.308, 1.198, 14.909]]}, "run_times": ["melt and quench of 2 cells with the learned potential PET-MAD, 64 runs (162 atoms): 3,182 to 5,678 s each on 4 vCPUs (AMD EPYC, Intel Xeon).", "r²SCAN relaxation, 128 runs (162 atoms): 132 to 921 s each on 16 vCPUs (AMD EPYC, Intel Xeon).", "HSE06 single point, 4 runs (162 atoms): 503 to 770 s each on 16 vCPUs (AMD EPYC)."]}